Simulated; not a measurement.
{"formula": "AgPbOBr", "space_group": "P4/nmm", "property": "electric field gradients and quadrupole couplings", "method": {"name": "r²SCAN+rVV10", "program": "dft", "known_error": "In our tests on 74 crystals, 83 quadrupole couplings of various elements lay typically 10% from the measured ones, and within 25% four times in five, though small ones can be far off."}, "notes": ["The gradients are for atoms at rest. Vzz is the tensor's principal value of largest size. A coupling is the size of eQVzz/h, for the isotope's tabulated quadrupole moment Q (Stone, IAEA, INDC(NDS)-0833, 2021).", "Spin–orbit coupling is left out, which can move the gradients at and beside Pb. In our tests it moved some heavy elements' by next to nothing, and Bi's in Bi₂Se₃ by over half.", "We haven't compared a gradient at Pb with measurement, so the known error doesn't cover it.", "The remaining notes are on the crystal's structure and ground state.", "r²SCAN+rVV10 puts Cu's and Ag's filled d levels too high, so such a compound's gap is typically 0.8 to 1.5 eV too narrow, and can close."], "values": {"sites": {"Ag": {"Vzz_1e21_V_per_m2": 1.67, "asymmetry": 0.0}, "Pb": {"Vzz_1e21_V_per_m2": -28.9, "asymmetry": 0.0}, "O": {"Vzz_1e21_V_per_m2": 1.03, "asymmetry": 0.0, "isotope": "17O", "quadrupole_coupling_size_MHz": 0.637, "highest_NQR_line_MHz": 0.191}, "Br": {"Vzz_1e21_V_per_m2": -3.88, "asymmetry": 0.0, "Vzz_axis": "along c (towards a neighbouring Ag)", "isotope": "79Br", "quadrupole_coupling_size_MHz": 29.0, "highest_NQR_line_MHz": 14.5}}}, "structure": {"origin_choice": 2, "cell": {"a": 3.914, "c": 13.8}, "sites": [["Ag", "2c", 0.25, 0.25, 0.4228], ["Pb", "2c", 0.25, 0.25, 0.9118], ["O", "2a", 0.75, 0.25, 0], ["Br", "2c", 0.25, 0.25, 0.6247]], "relaxed_in": "r²SCAN+rVV10", "starting_structure": "a calculated one from the Materials Project"}, "ground_state": {"method": "r²SCAN+rVV10", "program": "dft", "energy_above_hull_meV_per_atom": 86, "magnetic_order": "none"}, "notes_on_the_results": {"notes": ["By Löwdin's projections, Br's p orbital along the axis of Vzz holds 1.85 electrons, and the two across it 1.84 each on average. These counts move charge from anions to cations, so they compare only between sites with like neighbours, and to about 0.03 electron. In our tests an imbalance of under 0.2 electron followed the gradient poorly."]}, "run_times": {"this_property": ["r²SCAN+rVV10 single point with electric field gradients (8 atoms, 196 k-points): 11 s on 4 vCPUs (AMD EPYC).", "r²SCAN+rVV10 single point (8 atoms, 196 k-points): 19 s on 4 vCPUs (AMD EPYC).", "Together these used 2.0 vCPU-minutes."]}}